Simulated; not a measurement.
{"formula": "C4H14Cl4N2Pd", "space_group": "P2_1/c", "property": "refractive index and optical absorption", "method": {"name": "r²SCAN+rVV10 by independent particles, moved to HSE06's gap, without excitons, local fields, phonons or spin–orbit coupling", "program": "dft", "known_error": "In our tests on three crystals of molecules or rare-gas atoms the refractive index was 6 to 9% too high, partly because their relaxed cells are denser than the measured ones."}, "notes": ["If this gap lies between the filled and the empty d levels of Pd, excitations within that shell can absorb light far below it.", "The onsets rest on HSE06's gap, which is too narrow in such crystals, and leave out excitons, which lower a real edge and so take back much of that error, or reverse it. In our two tests, that gap lay 0.3 and 0.4 eV above the measured edge of absorption.", "Coordinates of k are in the reciprocal axes of the conventional cell."], "caution": "The crystal's structure or ground state is in some doubt; see the notes after the results.", "structure": {"cell": {"a": 9.014, "b": 7.552, "c": 7.683, "beta": 104.04}, "sites": [["N", "4e", 0.2204, 0.0418, 0.5648], ["H", "4e", 0.1498, 0.0506, 0.6515], ["H", "4e", 0.1599, 0.5174, 0.948], ["H", "4e", 0.2445, 0.1715, 0.5374], ["H", "4e", 0.3178, 0.6919, 0.1793], ["H", "4e", 0.3978, 0.6447, 0.894], ["H", "4e", 0.4177, 0.0019, 0.7705], ["H", "4e", 0.4495, 0.1825, 0.4185], ["Pd", "2a", 0, 0, 0], ["C", "4e", 0.3598, 0.5641, 0.1465], ["C", "4e", 0.4629, 0.586, 0.0194], ["Cl", "4e", 0.0335, 0.7064, 0.7316], ["Cl", "4e", 0.2643, 0.0395, 0.0544]], "relaxed_in": "r²SCAN+rVV10", "starting_structure": "a measured one from the Crystallography Open Database"}, "values": {"refractive_index_at_long_wavelengths": 1.89, "electronic_permittivity": 3.59, "refractive_index_at_589_nm": 2.04, "refractive_index_at_589_nm_by_polarisation": {"nearly perpendicular to the bc plane": 1.85, "along b": 2.13, "at 3° from c": 2.14}, "birefringence_at_long_wavelengths": 0.124, "birefringence_at_589_nm": 0.284, "abbe_number": 4.6, "onset_of_direct_absorption_at_1_per_μm_eV": 2.93, "onset_above_band_gap_eV": 0.03, "onset_of_direct_absorption_at_10_per_μm_eV": 2.93, "direct_absorption_at_589_nm_per_μm": 0, "efficiency_of_an_ideal_solar_cell_0.5_μm_thick_by_direct_absorption_percent": 5.4}, "ground_state": {"method": "r²SCAN+rVV10", "program": "dft", "energy_above_hull_meV_per_atom": 45, "magnetic_order": "none"}, "notes_on_the_results": {"notes": ["Every transition is moved up by 1.28 eV, which makes the least direct gap 2.93 eV, as in HSE06. The band gap in HSE06 is 2.89 eV, and without phonons nothing is absorbed between the two.", "The transition across r²SCAN+rVV10's least direct gap, at a point near k = (0, 0.18, 0.26), is weak: its Kane energy 2|p|²/m is 0.98 eV, as a mean over polarisations. The first transition at that point whose mean Kane energy is 1 eV or more lies 2.81 eV higher. But absorption is strong just above that gap, so the transition across the least direct gap doesn't describe the edge.", "Some polarisation reaches 1 per μm at 2.93 eV, and at 3.42 eV all of them do, a spread of 0.49 eV. The first polarisation lies at 3° from c and the last nearly perpendicular to the bc plane, 89° apart.", "Up to 10 eV, the mean ε₂, smoothed by 0.1 eV, has peaks of 6.4 at 3.0 eV, 1.8 at 5.0 eV, 2.7 at 6.1 eV and 1.9 at 6.5 eV.", "Sunlight (AM1.5G) offers 2.5 mA/cm² above the band gap of 2.89 eV, of which a film 500 nm thick on a mirror, with no reflection at its front, absorbs 2.3. With only the radiative loss of a perfect absorber with that gap, a film's efficiency would be 5.4%.", "The remaining notes are on the crystal's structure and ground state.", "In our tests on crystals of molecules, so narrow a gap in r²SCAN+rVV10 was typically 25 to 40% narrower than HSE06's."]}, "run_times": {"this_property": ["HSE06 single point with band energies (50 atoms, 3×3×3 k-mesh, bands at 10 k-points): 32 s on 32 vCPUs (Intel Xeon).", "r²SCAN+rVV10 single point with independent-particle optics (50 atoms, 36 k-points, 18-point k-mesh for the optics, 218 bands, k·p interpolation between the k-points): 32 s on 16 vCPUs (AMD EPYC).", "r²SCAN+rVV10 single point with independent-particle optics (50 atoms, 36 k-points, 1 k-point for the optics, 75 empty bands): 15 s on 16 vCPUs (AMD EPYC).", "Together these used 30 vCPU-minutes."]}}